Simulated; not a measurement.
{"formula": "Cu2RhF6", "space_group": "Pnnm", "property": "magnetic moments under pressure", "method": {"name": "r²SCAN, from cells of slightly less and more volume with the shape and atoms relaxed, at 0 K", "program": "dft", "known_error": "In our tests of r²SCAN on three strongly magnetic metals, the net moment's fall with pressure was within 12% of the measured one in two of them, but three times too small in YFe₂, and in 29 crystals whose d ln m/d ln V was 1 or more, another meta-GGA found no magnetic order in half, and typically differed by a factor of two in the rest."}, "notes": ["The remaining notes are on the crystal's structure and ground state.", "Without a U, r²SCAN can turn an insulating oxide or halide with moments into a metal.", "r²SCAN can give a metal moments that are too large, or that the real one lacks, and can choose the wrong order."], "caution": "The crystal's structure or ground state is in some doubt; see the notes after the results.", "values": {"log_moment_slope_with_log_volume": -0.25, "hydrostatic_bulk_modulus_GPa": 36.9}, "structure": {"cell": {"a": 4.689, "b": 5.659, "c": 8.69}, "sites": [["Cu", "4e", 0, 0, 0.1851], ["Rh", "2c", 0, 0.5, 0], ["F", "4g", 0.1758, 0.1766, 0], ["F", "8h", 0.2444, 0.6444, 0.1633]], "relaxed_in": "r²SCAN", "starting_structure": "a calculated one from the Alexandria database"}, "ground_state": {"method": "r²SCAN", "program": "dft", "energy_above_hull_meV_per_atom": 88, "magnetic_order": "ferromagnetic", "kind_of_order_is_decided_in_this_method": false}, "notes_on_the_results": {"notes": ["With 2% less and more volume (steps of 0.02 in ln V), and the shape and atoms relaxed, in the same magnetic order, the pressure changes by +0.76 and −0.71 GPa, which is a bulk modulus of 36.9 GPa. Each 1% of volume changes a by 0.97%, b by 0.20% and c by −0.17%.", "The integral of the spin density's size, which is 0.13 μB per atom, changes by +0.46% when squeezed and by −0.52% when stretched, so d ln m/d ln V is −0.25. The net moment doesn't change.", "The remaining notes are on the crystal's structure and ground state.", "The magnetic order is undecided, since the lowest states are too close to rank with confidence."]}, "run_times": {"this_property": ["r²SCAN relaxation in a fixed cell, 6 runs (18 atoms, 384 k-points, spin-polarised): from 30 s (1 step) to 85 s (5 steps) on 16 vCPUs, summing to 5.1 min."]}}